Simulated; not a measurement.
{"formula": "Y3NiHg2In3", "space_group": "P-62m", "property": "electric field gradients and quadrupole couplings", "method": {"name": "r²SCAN", "program": "dft", "known_error": "In our tests on 74 crystals, 83 quadrupole couplings of various elements lay typically 10% from the measured ones, and within 25% four times in five, though small ones can be far off."}, "notes": ["Spin–orbit coupling is left out, which can move the gradients at and beside Hg and In. In our tests it moved some heavy elements' by next to nothing, and Bi's in Bi₂Se₃ by over half."], "caution": "Some of these results are doubtful; see the notes after them.", "structure": {"cell": {"a": 7.617, "c": 4.093}, "sites": [["Y", "3f", 0.3942, 0, 0], ["Ni", "1a", 0, 0, 0], ["Hg", "2d", "1/3", "2/3", 0.5], ["In", "3g", 0.7627, 0, 0.5]], "relaxed_in": "r²SCAN", "starting_structure": "a calculated one from the Alexandria database"}, "values": {"sites": null}, "ground_state": {"method": "r²SCAN", "program": "dft", "energy_above_hull_meV_per_atom": 0, "magnetic_order": "none"}, "notes_on_the_results": {"notes": ["The gradients are for atoms at rest. Vzz is the tensor's principal value of largest size, in 10²¹ V/m², and η its asymmetry. C_Q is the size of eQVzz/h, for ²⁰¹Hg, which has spin 3/2 and Q = +387 mb (Stone, IAEA, INDC(NDS)-0833, 2021). None is given as a value, since a gradient at Hg didn't settle.", "The gradient at Hg didn't settle, since its Vzz of about +0.03 changes by 0.21 on a coarser mesh of k-points.", "Vzz at other sites: Y −3.10, Ni +2.57, In +5.74 (with η = 0.98, so of unsure sign).", "At another element's site that isn't called unsure, a coarser mesh of k-points may change the gradient by up to a quarter, or by 0.04 × 10²¹ V/m² where it is small."]}, "run_times": {"this_property": ["r²SCAN single point with electric field gradients (9 atoms, 2,420 k-points, 800 eV cutoff): 88 s on 16 vCPUs (Intel Xeon).", "r²SCAN single point with electric field gradients (9 atoms, 1,296 k-points, 800 eV cutoff): 4.8 min on 4 vCPUs (Intel Xeon).", "Together these used 43 vCPU-minutes."]}}